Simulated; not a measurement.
{"formula": "MgCu14Si", "space_group": "Amm2", "property": "Bader charges", "method": {"name": "r²SCAN, with Bader's analysis of the density", "program": "our DFT code", "known_error": "In our tests on over 100 crystals, our DFT code's and VASP's mean charges of an element differed by 0.01 e in the median, and by about 0.3 e at most, in perchlorates, where our DFT code's match a calculation with all the electrons."}, "notes": ["Sites are numbered by element in the order of the structure's list, and are given only where an element's atoms differ by 0.05 e or more.", "A Bader charge is not an oxidation state: in a salt it's usually smaller, and in an alloy it also counts how the atoms share the space.", "Our own script averages the atoms' charges, and gives any maximum of the density on a bond between two like atoms of a non-metal or metalloid to those atoms.", "Electrons between the atoms, as in an electride, count as an atom's unless the density has a maximum there."], "values": {"mean_charges_e": {"Mg": 1.59, "Cu": -0.09, "Si": -0.3}, "charges_of_unlike_sites_e": {"Cu1": 0.01, "Cu2": -0.02, "Cu3": 0.0, "Cu4": -0.11, "Cu5": -0.28, "Cu6": 0.0, "Cu7": -0.12}, "mean_basin_volumes_Å3": {"Mg": 4.9, "Cu": 12.1, "Si": 15.2}}, "structure": {"cell": {"a": 8.301, "b": 5.263, "c": 8.68}, "sites": [["Mg", "2a", 0, 0, 0], ["Cu", "2b", 0.5, 0, 0.1477], ["Cu", "2b", 0.5, 0, 0.6476], ["Cu", "4c", 0.246, 0, 0.3218], ["Cu", "4c", 0.2587, 0, 0.8219], ["Cu", "4d", 0, 0.2455, 0.7483], ["Cu", "4e", 0.5, 0.2459, 0.3977], ["Cu", "8f", 0.254, 0.2455, 0.5728], ["Si", "2a", 0, 0, 0.5013]], "relaxed_in": "r²SCAN", "starting_structure": "a calculated one from the Alexandria database"}, "ground_state": {"method": "r²SCAN", "program": "our DFT code", "energy_above_hull_meV_per_atom": 61, "magnetic_order": "none"}, "run_times": {"this_property": ["Our DFT code, r²SCAN single point with Bader charges (16 atoms, 1,152 k-points): 87 s on 16 vCPUs (Intel Xeon)."]}}